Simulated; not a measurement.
{"formula": "SrAg2Sn2", "space_group": "I4/mmm", "property": "thermal expansion", "method": {"name": "the quasi-harmonic approximation to first order (Grüneisen's relation), by finite displacements in r²SCAN", "program": "The DFT code for the forces and stresses, with our own scripts for the phonons and their sums", "known_error": "In our test of r²SCAN on 24 metals, mostly elements, which left out unsettled results, the mean coefficient near 300 K was typically 10% from the measured one, and nine in ten were within 27%."}, "notes": ["Wavevectors q are in the reciprocal axes of the conventional cell.", "The values leave out spin–orbit coupling."], "caution": "Some of these results are doubtful; see the notes after them.", "structure": {"cell": {"a": 4.697, "c": 11.631}, "sites": [["Sr", "2a", 0, 0, 0], ["Ag", "4d", 0, 0.5, 0.25], ["Sn", "4e", 0, 0, 0.3787]], "relaxed_in": "r²SCAN", "starting_structure": "a measured one from the Crystallography Open Database"}, "values": {"mean_linear_expansion_at_300_K_1e-6_per_K": null}, "ground_state": {"method": "r²SCAN", "program": "dft", "energy_above_hull_meV_per_atom": 0, "magnetic_order": "none"}, "notes_on_the_results": {"notes": ["The expansion isn't settled, since its modes vary too much over the zone: a set of wavevectors and a finer one give mean linear coefficients of 18.8 and 27.9 × 10⁻⁶/K, and differ by up to 181.4 along an axis. Also, at the wavevectors that were sampled some modes change so steeply with strain that by 300 K the terms which this first-order theory leaves out are large. The mode most at fault lies at 5 cm⁻¹, with 47% of its kinetic energy on Ag, and has a Grüneisen parameter of 27.2. Taken at face value it gives a mean linear coefficient of 27.9 × 10⁻⁶/K. The numbers that follow may be far off, and aren't counted as results. The phonons are frozen waves at 3 special wavevectors, in supercells of up to 20 atoms, with the crystal pulled and pushed by up to 0.8%. As a check, a set that samples the zone more coarsely (one special wavevector, in a supercell of 10 atoms) gives a mean coefficient of 18.8 × 10⁻⁶/K and a mean Grüneisen parameter of 1.97, both at 300 K. Along an axis the two sets' coefficients differ by up to 181.4 × 10⁻⁶/K. Both sets were chosen by the learned potential PET-OMat, which gives 23.0 × 10⁻⁶/K for the mean coefficient at 300 K, on a structure that the potential relaxed and DFT didn't.", "At 300 K the mean linear coefficient is 27.9 × 10⁻⁶/K: 132 across c and −180 along c. The mean coefficient is 27.4 at 200 K. By 400 K its length along an axis has changed by over 1.7%, beyond which this first-order theory isn't trusted. At face value, and if the crystal stays solid, it gives 28.1 at 400 K, 28.2 at 500 K, 28.4 at 700 K, 28.5 at 1000 K, 28.6 at 1300 K and an average of 28.3 from 300 to 1000 K, which isn't counted as a result. The modes and the stiffness are kept as at 0 K, so above 300 K a real crystal's coefficient usually rises further than these do. At 100 K these wavevectors give 25.1, which may be far off, since they stand poorly for the lowest modes.", "At 300 K the coefficient is the mean Grüneisen parameter, 2.93, times the heat capacity, 1.59 J/(K cm³), over three times the bulk modulus, 55.6 GPa by Reuss's bound, all at the volume that zero-point motion gives at 0 K. The first two multiply to the thermal pressure coefficient, by which the pressure rises at fixed volume: 4.66 MPa/K. The full quasi-harmonic approximation, which lets the crystal soften as it swells, runs away by 300 K. Here the full approximation takes each frequency as a straight line in the strain. In our test on seven cubic crystals, a fifth to a third of its rise over the first-order value came from that simplification.", "The lowest third of the modes, at 43 cm⁻¹ on average and with 49% of their kinetic energy on Ag, have a Grüneisen parameter of 4.63, and add 14.8 × 10⁻⁶/K to the mean coefficient. For the middle third (96 cm⁻¹, 41% on Sr) those are 2.16 and 6.8, and for the highest (145 cm⁻¹, 64% on Sn) 2.02 and 6.2. In the coarser set of wavevectors the parameters differ from these by up to 2.78, and the frequencies by up to 11%. The electrons add 0.1 × 10⁻⁶/K to the mean coefficient. No mode at these wavevectors has a negative Grüneisen parameter.", "If the cell were held, the thermal pressure would grow by 7.06 across c and −4.36 along c, in MPa/K. The compliances that turn that into strain, at the volume of 0 K, are S₁₁ + S₁₂ = 14.3, S₁₃ = −7.17 and S₃₃ = 18.1 per TPa.", "Zero-point motion changes the static crystal's volume by +0.41%, and warming to 300 K by a further +2.20%, which makes 26.33 Å³ per atom. That takes the bulk modulus from the static crystal's 56.5 GPa to 52.0. The heat capacity at 300 K is 24.6 J/(K·mol of atoms) at constant volume, and 26.5 at constant pressure. Of each, 0.2 is the electrons'.", "The calculated modes' frequencies follow, in cm⁻¹ at the volume of 0 K, with each one's Grüneisen parameter under an even pressure in brackets. At q = (0, 0, 1/2), which stands for 25.0% of the zone: 2 × 5 (30), 2 × 32 (1.83), 49 (1.83), 81 (2.47), 87 (2.28), 2 × 94 (2.36), 120 (1.95), 2 × 137 (1.83), 2 × 148 (1.95), 174 (2.04). At q = (1/2, 0, 0), which stands for 50.0% of the zone: 34 (2.70), 34 (1.69), 38 (1.25), 64 (1.46), 72 (2.15), 74 (1.72), 85 (2.14), 92 (2.50), 102 (2.38), 128 (2.09), 129 (2.14), 132 (1.96), 142 (1.92), 143 (1.77), 174 (2.13). At q = (1/2, 1/2, 1/2), which stands for 25.0% of the zone: 18 (2.81), 2 × 49 (0.27), 70 (2.49), 85 (2.40), 2 × 90 (1.92), 93 (2.10), 94 (2.05), 2 × 119 (1.77), 2 × 136 (2.27), 137 (2.16), 177 (2.15).", "In DFT the crystal has no imaginary mode at the wavevectors that were calculated for these numbers, near the volume that zero-point motion gives it. The electrons are smeared by 0.25 eV, which can hide an instability that comes from states near the Fermi level. The crystal is stable throughout the zone in the learned potential PET-OMat, on a structure that the potential relaxed and DFT didn't. But in the learned potential PET-OMAD, which relaxes the structure in place of DFT, the crystal has an imaginary mode of 12i cm⁻¹ at rest or under a slight strain. None of the distortions that DFT tried, which a separate search in learned potentials chose and which were frozen in with nothing relaxed, lowers its energy by as much as 0.3 meV per atom. If it has a very soft mode after all, so few wavevectors miss what that adds. In a metal the axes are much less sure than their mean. Left out are defects, melting and other changes of phase, and any anharmonicity beyond the modes' shift with strain.", "Its harmonic spectrum, by frozen waves, leaves it unsettled whether any mode is imaginary. The lowest came out at 9i cm⁻¹ at q = (0, 0, 2/5)."]}, "run_times": {"this_property": ["The learned potential PET-OMAD, relaxation, and quasi-harmonic phonons in supercells (5-atom unit cell): 44 s on 4 vCPUs (AMD EPYC).", "The learned potential PET-MAD, relaxation, and quasi-harmonic phonons in supercells (5-atom unit cell): 54 s on 4 vCPUs (AMD EPYC).", "The learned potential PET-OMat, relaxation, and quasi-harmonic phonons in supercells (5-atom unit cell): 46 s on 4 vCPUs (AMD EPYC).", "The learned potential PET-MAD, search for soft phonons and shears in small supercells, with nothing relaxed (5-atom unit cell, 18 irreducible q-points): 27 s on 4 vCPUs (AMD EPYC).", "The learned potential PET-OMat, search for soft phonons and shears in small supercells, with nothing relaxed (5-atom unit cell, 18 irreducible q-points): 22 s on 4 vCPUs (AMD EPYC).", "r²SCAN single point, 31 runs: from 13 s (20 atoms, 60 k-points) to 87 s (20 atoms, 72 k-points) on 16 vCPUs, summing to 22 min.", "r²SCAN single point, 40 runs: from 26 s (5 atoms, 864 k-points) to 98 s (10 atoms, 120 k-points) on 4 vCPUs (Intel Xeon), summing to 43 min.", "Together these used 8.9 vCPU-hours."]}}